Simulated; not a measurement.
{"formula": "Sc2Pt3Si2", "space_group": "Pbam", "property": "Seebeck coefficient against doping and temperature", "of": {"carriers": "holes"}, "method": {"name": "Boltzmann equation at a constant relaxation time, on HSE06's bands with spin–orbit coupling, as our own script fitted them to its levels and r²SCAN's", "program": "The DFT code and BoltzTraP2 26.3.1", "known_error": "In our tests on five undoped semimetals at 300 K, it had the wrong sign in two, and missed the measured coefficients by 8 to 79 μV/K, while it gave another, Fe₂VAl, a false gap of about 1 eV. In later tests with the DFT code on ScAs and WSi₂, whose bands overlap by over 1 eV, it had the right signs, and missed their small coefficients by up to 7 μV/K. Our only test on a doped crystal whose bands overlap by over 0.1 eV in r²SCAN was Cu₃SbSe₄, which is really a semiconductor, and there it missed measured coefficients by up to 370 μV/K. Our checks add no k-points between the lines that a note describes, so a value can occasionally be off by several times what they show, above all where many bands cross near an edge, as in a supercell."}, "notes": ["Each mass is that of one parabolic band with as many holes and the same conductivity or Seebeck coefficient. Those are of the holes alone, and count the undoped crystal's own among them.", "The values without an axis are for grains of all orientations side by side.", "While one sign of carrier conducts, the coefficient depends on how the relaxation time changes with energy, and not on its length. The second set of values has scattering in proportion to the density of states, which in doped crystals missed measurements by more, nearly always falling short, and sometimes had the wrong sign. Among undoped semimetals it had the measured sign in CoSi, NbP, NbAs, TaAs and ScAs, but on r²SCAN's bands not in Fe₂VAl.", "Doping only moves the Fermi level in the static crystal's bands, which is crude at 10²¹ per cm³. Phonon drag and polarons are left out, and whether the crystal can be so doped or so heated isn't calculated."], "caution": "Some of these results are doubtful; see the notes after them.", "values": {"net_doping_per_cm3": [1e+18, 1e+19, 1e+20, 1e+21], "seebeck_coefficient_microvolt_per_K": {"300 K": [16, 16, 16, 12], "600 K": [22, 22, 23, 21], "900 K": [21, 21, 23, 25]}, "seebeck_coefficient_with_scattering_by_density_of_states_microvolt_per_K": {"300 K": [14, 14, 14, 9], "600 K": [22, 22, 22, 13], "900 K": [24, 24, 24, 12]}, "seebeck_coefficient_by_axis_microvolt_per_K": {"a": {"300 K": [2, 2, 1, null], "600 K": [null, null, -12, -11], "900 K": [-32, -32, -30, -15]}, "b": {"300 K": [35, 35, 34, 18], "600 K": [56, 55, 54, 32], "900 K": [66, 66, 64, 38]}, "c": {"300 K": [9, 9, 10, 11], "600 K": [12, 12, 14, 19], "900 K": [9, 10, 12, 23]}}, "conductivity_over_relaxation_time_1e18_per_ohm_m_s": {"300 K": [52, 52, 53, 70], "600 K": [53, 53, 55, 69], "900 K": [56, 56, 57, 68]}, "conductivity_over_relaxation_time_by_axis_1e18_per_ohm_m_s": {"a": {"300 K": [24, 24, 24, null], "600 K": [null, null, 23, 22], "900 K": [25, 25, 25, 22]}, "b": {"300 K": [48, 49, 52, 84], "600 K": [51, 51, 54, 81], "900 K": [53, 53, 55, 77]}, "c": {"300 K": [83, 83, 84, 100], "600 K": [86, 86, 87, 100], "900 K": [91, 91, 91, 100]}}, "undoped_seebeck_coefficient_microvolt_per_K": {"300 K": 16, "600 K": 22, "900 K": 21}, "undoped_seebeck_coefficient_with_scattering_by_density_of_states_microvolt_per_K": {"300 K": 14, "600 K": 22, "900 K": 24}, "undoped_seebeck_coefficient_by_axis_microvolt_per_K": {"a": {"300 K": 2, "600 K": null, "900 K": -32}, "b": {"300 K": 35, "600 K": 56, "900 K": 66}, "c": {"300 K": 9, "600 K": 12, "900 K": 9}}, "undoped_conductivity_over_relaxation_time_1e18_per_ohm_m_s": {"300 K": 51, "600 K": 53, "900 K": 56}, "undoped_conductivity_over_relaxation_time_by_axis_1e18_per_ohm_m_s": {"a": {"300 K": 24, "600 K": null, "900 K": 25}, "b": {"300 K": 48, "600 K": 51, "900 K": 53}, "c": {"300 K": 83, "600 K": 86, "900 K": 91}}, "undoped_carriers_of_each_sign_per_cm3": {"300 K": 5e+20, "600 K": 5.5e+20, "900 K": 6.3e+20}, "fermi_level_below_the_valence_band_top_eV": {"300 K": [0.29, 0.29, 0.3, 0.43], "600 K": [0.29, 0.29, 0.3, 0.43], "900 K": [0.29, 0.29, 0.3, 0.42]}, "conductivity_mass_in_electron_masses": {"300 K": [0.49, 0.49, 0.5, 0.6], "600 K": [0.52, 0.52, 0.53, 0.63], "900 K": [0.57, 0.57, 0.58, 0.68]}, "seebeck_mass_in_electron_masses": {"300 K": [1.0, 1.0, 1.0, 0.86], "600 K": [0.94, 0.94, 0.94, 0.82], "900 K": [0.88, 0.88, 0.88, 0.78]}, "highest_power_factor_over_relaxation_time_1e10_W_per_m_K2_s": {"300 K": 1.5, "600 K": 3.7, "900 K": 4.4}, "doping_at_that_power_factor_per_cm3": {"300 K": 2e+20, "600 K": 5e+20, "900 K": 7e+20}, "seebeck_coefficient_at_that_power_factor_microvolt_per_K": {"300 K": 17, "600 K": 25, "900 K": 26}, "overlap_of_these_bands_eV": 0.73}, "structure": {"cell": {"a": 6.378, "b": 8.686, "c": 4.051}, "sites": [["Sc", "4g", 0.1087, 0.3305, 0], ["Pt", "2a", 0, 0, 0], ["Pt", "4h", 0.1911, 0.588, 0.5], ["Si", "4h", 0.0744, 0.8508, 0.5]], "relaxed_in": "r²SCAN", "starting_structure": "a measured one from the Crystallography Open Database"}, "ground_state": {"method": "r²SCAN", "program": "dft", "energy_above_hull_meV_per_atom": 0, "magnetic_order": "none"}, "notes_on_the_results": {"notes": ["The bands are r²SCAN's, corrected by a fit to HSE06's own levels at 39 k-points. Near the edges the fit misses a point that is left out of it by about 5 meV, on average.", "The bands have an overlap of 0.73 eV, against an overlap of 0.83 eV in r²SCAN with spin–orbit coupling. A narrow gap or an overlap can change much with the method, and these results with it. HSE06 was made self-consistent on a thin k-mesh, which can widen a narrow gap by about 0.05 eV.", "Within 0.3 eV of their top, the valence bands have maxima at the zone-boundary point k = (0.5, 0.5, 0) (one valley, shared by 2 bands). Here k is in the reciprocal axes of the conventional cell. Valleys with a barrier of under 15 meV between them count as one. Where two bands cross, the interpolation can make the crossing look like a valley.", "The sums count the calculated bands' states within 1.2 eV of the band edges, with BoltzTraP2's limit on the Fermi function's argument (fd._FD_XMAX) set to 60. For the second set, our script finds the mean squared velocity at each energy in bins of 0.005 meV, on up to eight randomly shifted k-meshes.", "BoltzTraP2 interpolated the bands from 2,628 k-points that symmetry leaves distinct, and misses further points in and around the overlap by about 1 meV. The crystal's lattice planes lie up to 8.7 Å apart, so each k-point near a band edge was put on a line of 12 across the zone, at right angles to those planes. As a check, the sums were repeated with lines of half as many, and with a Fourier series that is smoother from one line to the next, and on a coarser mesh of the interpolated bands, each time with other random shifts. That changes the given tables of Seebeck coefficients and conductivities by 5% or less, with a coefficient's size taken as at least 86 μV/K and at most 500. Any that it changes by over 5%, or doesn't give, is null, as is an axis's coefficient wherever its conductivity is. So is any mass or power factor that rests on one, or itself changes by over 10%, or whose best doping isn't settled.", "If the real crystal has a gap, even HSE06 may leave it too narrow or closed, since the structure was relaxed without one, which can move the bonds that set it.", "The undoped crystal's own electrons and holes change the coefficient by 10 μV/K or more up to 10²¹ per cm³ at 300 K, up to 10²¹ at 600 K and up to 10²¹ at 900 K, and the second set's often at heavier doping and lower temperature too. Those values hang on the overlap, and on giving electrons and holes the same relaxation time.", "The undoped values hang on the overlap, and the coefficient above all on the assumption that electrons and holes have the same relaxation time.", "The highest power factor is sought among the dopings of 10¹⁷ to 10²¹ per cm³ that give the coefficient the carriers' own sign, and leave the Fermi level within 0.5 eV of the overlap. At 300, 600 and 900 K its coefficient is under 100 μV/K in size, so the carriers' own conduction of heat would leave a poor thermoelectric."]}, "run_times": {"this_property": ["r²SCAN+SOC single point with band energies, 36 runs (14 atoms, 240 k-points): from 35 s (bands at 54 k-points) to 8.2 min (bands at 87 k-points) on 16 vCPUs, summing to 67 min.", "Gaussian-process model of a hybrid's correction to the bands, 3 runs: 1 s each on 4 vCPUs (Intel Xeon), summing to 3 s.", "HSE06+SOC single point with band energies, 2 runs (14 atoms, 16 k-points, light settings): 13 min (bands at 12 k-points) and 18 min (bands at 18 k-points) on 16 vCPUs (AMD EPYC).", "BoltzTraP2, band interpolation and Boltzmann transport, 4 runs (14 atoms, 12 bands): from 53 s to 1.8 min (both of those: 2,628 irreducible k-points) on 4 vCPUs (AMD EPYC), summing to 5.9 min.", "BoltzTraP2, band interpolation and search for valleys (14 atoms, 12 bands, 712 irreducible k-points): 13 s on 4 vCPUs (AMD EPYC).", "Together these used 26 vCPU-hours."]}}